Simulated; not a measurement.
{"conductor": "TaN (WC type)", "boundary": "(11-24) twin boundary", "disorientation_deg": 78, "series": ["The resistance of grain boundaries in TaN (WC type): twins by 180° on planes through [1-100]", "The resistance of grain boundaries in TaN (WC type): twins by 180° about the boundary's normal", "The resistance of the (11-24) twin boundary in WC type conductors"], "method": "Landauer transmission at zero bias between two semi-infinite perfect crystals, from plane-wave PAW DFT in our DFT code, in r²SCAN, PBEsol and LAK (the meta-GGA of Lebeda, Aschebrock and Kümmel), all on one structure. The junction's potential comes from a slab of 220 atoms, with about 25 Å or more of each crystal, k-points that span 57 Å or more, Fermi–Dirac occupations at 300 K and no search for lower electronic states. Each crystal's potential comes from a bulk run of its own. The plane waves fade out smoothly around 510 eV in r²SCAN, 480 eV in PBEsol and 570 eV in LAK. The conductance per area, G, is averaged over the electrons' energies at 300 K, with the atoms at rest, and is summed over 1,339 inequivalent k-points in r²SCAN, which the program refined. With G₁ and G₂ the perfect crystals' ballistic conductances, the specific resistance is 1/G − (1/G₁ + 1/G₂)/2, a formula that takes the arriving electrons' directions to be randomised. 1 fΩ m² is 10⁻¹⁵ Ω m². In r²SCAN, PBEsol and LAK we left out the program's second self-consistent run, at 300 K and on refined k-points.", "structure_found_by": "The clean boundary is flat, ordered and at 0 K. 1,485 trials on interatomic potentials, ranked by the learned potential PET-MAD, proposed its forms, at the crystal's own composition. r²SCAN relaxed the best in a periodic bicrystal, whose boundaries are about 14 Å apart, and this is the lowest that ended soundly, or the simplest that ties with it. It was then set between two perfect crystals at r²SCAN's lattice, which were held at the offset of that bicrystal's grains, and r²SCAN relaxed the 21 Å between them again, in a slab with about 7 Å or more of each.", "tests": "On 15 ordered grain boundaries in 11 conductors, 25 Å of each crystal in the slab changed the resistance by at most 0.5%. Relaxing a region about 10 Å thicker around each of those boundaries changed its resistance by at most 2%. As a second code, SIESTA with TBtrans repeated 200 of our smaller ordered boundaries in PBEsol, on the same structures and by the same formula. Of those, 95 had a guest, and 183 were drawn at random. It gave no result on 2 more. Our DFT code's whole resistance differed from SIESTA's by a median 1.3%, and by at most 20%.", "lab_check": "We found no usable measurement of the resistance of a boundary or fault in such a compound. On elemental metals' clean boundaries this method missed its lab check, as in earlier studies, since real polycrystals resisted up to several times as much.", "doubts": ["Some of these results are doubtful; see the notes after them."], "results": {"r²SCAN": {"specific_resistance_fOhm_m2": 557, "conductance_per_fOhm_m2": 0.001679, "perfect_crystal's_ballistic_conductance_per_fOhm_m2": 0.0259, "percent_of_channels_reflected": 93.5, "program's_estimate_of_the_k_sum's_error_in_the_conductance_percent": 1.0}, "PBEsol": {"specific_resistance_fOhm_m2": 162, "conductance_per_fOhm_m2": 0.005242, "perfect_crystal's_ballistic_conductance_per_fOhm_m2": 0.0351, "percent_of_channels_reflected": 85.1, "program's_estimate_of_the_k_sum's_error_in_the_conductance_percent": 1.0}, "LAK": {"specific_resistance_fOhm_m2": 1310, "conductance_per_fOhm_m2": 0.0007354, "perfect_crystal's_ballistic_conductance_per_fOhm_m2": 0.0206, "percent_of_channels_reflected": 96.4, "program's_estimate_of_the_k_sum's_error_in_the_conductance_percent": 1.0}, "PBEsol+SOC": {"no_result": "It ran out of memory."}}, "range_across_methods_as_percent_of_their_mean": 169.7, "resistivity_that_one_such_boundary_across_a_line_every_10_nm_would_add_uOhm_cm": {"r²SCAN": 5570, "PBEsol": 1620, "LAK": 13100}, "copper_calculated_likewise": {"boundary": "Σ5 (210)[001] symmetric tilt boundary", "specific_resistance_fOhm_m2": {"r²SCAN": 0.142, "PBEsol": 0.14, "LAK": 0.146}, "this_boundary's_over_that": {"r²SCAN": 3900, "PBEsol": 1200, "LAK": 9000}}, "the_boundary": {"about": "In r²SCAN, for the clean boundary in the periodic bicrystal. A bond joins unlike atoms within 2.78 Å. An atom is disturbed if its neighbours lie, as a root mean square, over a tenth of the shortest bond from their places in either grain.", "lattice_constants_A": [2.937, 2.937, 2.885], "energy_J_m2": 2.735, "excess_volume_A3_per_A2": 0.3, "repeat's_area_A2": 33.3, "the_boundary's_plane_is": "no mirror or glide plane", "disturbed_atoms_per_nm2": 48.1, "net_bonds_missing_per_nm2": 12.0, "shortest_distances_A": {"bicrystal": {"N–N": 2.64, "N–Ta": 1.99, "Ta–Ta": 2.78}, "bulk": {"N–N": 2.88, "N–Ta": 2.23, "Ta–Ta": 2.88}}}, "its_electrons": {"method": "r²SCAN", "percent_reflected_at_0.15_eV_below_the_Fermi_level_at_it_and_0.15_eV_above": [84, 95, 80], "least_and_most_Bader_charge_e": {"between_the_crystals": {"N": [-1.68, -1.6], "Ta": [1.51, 1.79]}, "in_the_lower_crystal": {"N": -1.66, "Ta": 1.66}}}, "structure": {"repeat_in_the_plane_A": [[5.0862, 0.0, 0.0], [0.0, 6.5432, 0.0]], "lower_crystal": {"fills_the_heights_below_A": 3.389, "vectors_A": [[5.0862, 0.0, 0.0], [0.0, 6.5432, 0.0], [-2.5431, 1.3179, 0.6473]], "atoms_A": [["Ta", 1.594, 0.954, 5.007], ["N", 2.442, 1.636, 6.949]]}, "atoms_between_A": [["N", 4.984, 1.591, 3.716], ["Ta", 1.594, 4.861, 3.711], ["N", 2.442, 2.908, 4.363], ["Ta", 4.137, 6.179, 4.359], ["N", 4.985, 4.226, 5.009], ["Ta", 1.594, 0.955, 5.006], ["N", 2.442, 5.544, 5.655], ["Ta", 4.137, 2.272, 5.654], ["N", 4.984, 0.32, 6.302], ["Ta", 1.594, 3.59, 6.303], ["N", 2.441, 1.638, 6.953], ["Ta", 4.137, 4.908, 6.949], ["Ta", 1.593, 6.228, 7.592], ["N", 4.986, 2.955, 7.601], ["N", 2.444, 4.27, 8.24], ["Ta", 4.137, 1.004, 8.245], ["N", 4.982, 5.595, 8.882], ["Ta", 1.592, 2.316, 8.903], ["N", 2.438, 0.372, 9.534], ["Ta", 4.142, 3.638, 9.543], ["Ta", 1.6, 4.953, 10.167], ["N", 4.98, 1.698, 10.195], ["Ta", 4.128, 6.284, 10.824], ["N", 2.418, 3.016, 10.839], ["N", 5.01, 4.348, 11.465], ["Ta", 1.565, 1.015, 11.514], ["N", 2.471, 5.654, 11.956], ["Ta", 4.068, 2.367, 12.143], ["N", 4.861, 0.469, 12.784], ["Ta", 1.714, 3.918, 12.857], ["N", 2.447, 1.76, 13.282], ["Ta", 4.305, 4.987, 13.429], ["Ta", 0.781, 1.715, 14.368], ["N", 2.639, 5.031, 14.514], ["Ta", 3.372, 0.646, 14.939], ["N", 0.226, 3.74, 15.013], ["Ta", 1.019, 5.638, 15.653], ["N", 2.615, 2.382, 15.84], ["Ta", 3.521, 4.287, 16.282], ["N", 0.076, 1.076, 16.332], ["N", 2.668, 6.287, 16.958], ["Ta", 0.958, 3.013, 16.972], ["N", 0.106, 4.97, 17.601], ["Ta", 3.486, 1.682, 17.63], ["Ta", 0.944, 0.366, 18.253], ["N", 2.648, 3.644, 18.263], ["Ta", 3.495, 5.588, 18.893], ["N", 0.104, 2.323, 18.914], ["Ta", 0.949, 4.275, 19.552], ["N", 2.643, 0.999, 19.556], ["N", 0.1, 6.226, 20.196], ["Ta", 3.493, 2.957, 20.205], ["N", 2.645, 4.91, 20.844], ["Ta", 0.949, 1.637, 20.848], ["N", 0.102, 3.592, 21.494], ["Ta", 3.492, 0.318, 21.494], ["N", 2.644, 2.272, 22.142], ["Ta", 0.949, 5.544, 22.142], ["N", 0.101, 0.955, 22.787], ["Ta", 3.492, 4.226, 22.79], ["N", 2.645, 6.18, 23.433], ["Ta", 0.949, 2.908, 23.438], ["N", 0.102, 4.862, 24.08], ["Ta", 3.492, 1.589, 24.085]], "upper_crystal": {"fills_the_heights_above_A": 24.407, "vectors_A": [[-5.0862, 0.0, 0.0], [0.0, -6.5432, 0.0], [2.5431, -1.3179, 0.6473]], "atoms_A": [["Ta", 3.492, 5.589, 18.905], ["N", 2.645, 4.907, 20.847]]}}, "notes_on_the_results": {"doubts": ["In r²SCAN, PBEsol and LAK: a crystal has few channels. "]}, "run_times": ["r²SCAN relaxation between two leads, in our DFT code (108 atoms): 456 s on 32 vCPUs (Intel Xeon).", "r²SCAN transmission in our DFT code, in which at least one calculation stopped for want of memory: 297 s on 32 vCPUs (AMD EPYC 9755).", "r²SCAN transmission in our DFT code (220 atoms): 6,066 s on 32 vCPUs (AMD EPYC).", "PBEsol transmission in our DFT code, in which at least one calculation stopped for want of memory: 539 s on 32 vCPUs (Intel Xeon).", "PBEsol transmission in our DFT code (220 atoms): 8,277 s on 32 vCPUs (Intel Xeon).", "LAK transmission in our DFT code, in which at least one calculation stopped for want of memory: 187 s on 32 vCPUs (Intel Xeon).", "LAK transmission in our DFT code (220 atoms): 11,485 s on 32 vCPUs (Intel Xeon).", "transmission in our DFT code, with no result as it ran out of memory, 2 runs: 39 to 51 s each on one H100.", "PBEsol+SOC transmission in our DFT code, in which at least one calculation stopped for want of memory, 2 runs: 4 to 7 s each on 32 vCPUs (AMD EPYC, Intel Xeon)."]}